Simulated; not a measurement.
{"formula": "CsVI3", "space_group": "P6_3/mmc", "property": "electric field gradients and quadrupole couplings", "method": {"name": "r²SCAN+U+rVV10 (U = 1 eV on V)", "program": "dft", "known_error": "In our tests on 74 crystals, none a known magnet or with a U, 83 quadrupole couplings lay typically 10% from the measured ones, but small ones can be far off, and in four salts with nearly degenerate d orbitals Fe's Mössbauer splittings were mostly 1.6 to 3 times too large."}, "notes": ["The gradients are for atoms at rest. Vzz is the tensor's principal value of largest size. A coupling is the size of eQVzz/h, for the isotope's tabulated quadrupole moment Q (Stone, IAEA, INDC(NDS)-0833, 2021).", "Spin–orbit coupling is left out, which can move the gradients at and beside I. In our tests it moved some heavy elements' by next to nothing, and Bi's in Bi₂Se₃ by over half.", "The gradients are those of the magnetic state, whose order, uneven filling of the orbitals or slight distortion can give a site a gradient or an asymmetry that the structure's symmetry forbids. Where it makes a site's atoms differ, the largest is given. An NQR line leaves out the hyperfine field of that order, which would split it.", "The remaining notes are on the crystal's structure and ground state.", "In our tests on five chlorides and bromides, the gap in r²SCAN with a U was up to 1.5 eV too narrow.", "r²SCAN+U+rVV10 can choose the wrong magnetic order, or give one to a crystal that really has none."], "values": {"sites": {"Cs": {"Vzz_1e21_V_per_m2": 2.66, "asymmetry": 0.0, "isotope": "133Cs", "quadrupole_coupling_size_MHz": 0.22, "highest_NQR_line_MHz": 0.047}, "V": {"Vzz_1e21_V_per_m2": -0.191, "asymmetry": 0.03, "isotope": "51V", "quadrupole_coupling_size_MHz": 0.24, "highest_NQR_line_MHz": 0.051}, "I": {"Vzz_1e21_V_per_m2": -19.3, "asymmetry": 0.62, "Vzz_axis": "at right angles to c", "isotope": "127I", "quadrupole_coupling_size_MHz": 321, "highest_NQR_line_MHz": 90.5}}}, "structure": {"cell": {"a": 8.11, "c": 6.765}, "sites": [["Cs", "2c", "1/3", "2/3", 0.25], ["V", "2a", 0, 0, 0], ["I", "6h", 0.8358, 0.6716, 0.25]], "relaxed_in": "r²SCAN+U+rVV10 (U = 1 eV on V)", "starting_structure": "a measured one from the Crystallography Open Database"}, "ground_state": {"method": "r²SCAN+U+rVV10", "program": "dft", "energy_above_hull_meV_per_atom": 0, "magnetic_order": "antiferromagnetic"}, "notes_on_the_results": {"notes": ["By Löwdin's projections, I's p orbital along the axis of Vzz holds 1.87 electrons, and the two across it 1.76 each on average. These counts move charge from anions to cations, so they compare only between sites with like neighbours, and to about 0.03 electron. In our tests an imbalance of under 0.2 electron followed the gradient poorly."]}, "run_times": {"this_property": ["r²SCAN+U+rVV10 single point with electric field gradients (20 atoms, 48 k-points, spin-polarised): 47 s on 16 vCPUs (AMD EPYC).", "r²SCAN+U+rVV10 single point (20 atoms, 48 k-points, spin-polarised): 91 s on 16 vCPUs (AMD EPYC).", "Together these used 37 vCPU-minutes."]}}